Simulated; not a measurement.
{"material": "amorphous Si₇₆H₂₄ at 2.329 g/cm³", "nominal_atomic_percent": {"H": 24.0, "Si": 76.0}, "how_its_cells_were_made": "Learned potentials (NEPs) cooled 6 melts of about 118 atoms (starting temperature 1800 to 2100 K) at 4.3 to 270 K/ps, at the stated density. Of several coolings of each, the amorphous one of lowest energy was annealed by the learned potential PET-MAD. The amorphous ones were 4 from NEP89 and 2 from the NEP fitted to PBEsol. VASP, in r²SCAN+rVV10 without spin, then relaxed each glass's atoms at 0 K. Springs hindered gas molecules from forming while it was hot. The density is an input. So fast a quench leaves far more dangling bonds than a real film has, and the composition may really crystallise or unmix.", "cell": "Number 6 of 6. One cell's values scatter about the glass's.", "atoms_in_the_cell": {"H": 28, "Si": 90}, "structure": {"method": "A learned potential's quench, last relaxed in r²SCAN+rVV10 by our DFT code.", "cubic_cell_side_angstrom": 12.214, "positions_angstrom": {"H": [[9.32, 5.22, 8.01], [9.99, 7.65, 5.6], [0.46, 1.15, 4.18], [3.17, 5.57, 4.06], [10.23, 9.9, 6.25], [1.01, 6.69, 9.43], [11.67, 4.87, 7.67], [9.23, 0.33, 2.02], [11.54, 8.23, 6.63], [1.55, 8.94, 9.7], [5.1, 5.82, 0.56], [10.93, 5.64, 1.18], [8.99, 5.93, 1.57], [10.76, 3.44, 4.77], [2.34, 11.7, 4.02], [2.44, 8.59, 12.06], [3.27, 4.47, 11.88], [10.24, 3.06, 8.42], [6.06, 7.81, 8.64], [11.8, 1.92, 8.94], [10.73, 10.26, 9.69], [3.01, 3.97, 2.99], [5.74, 2.17, 10.57], [3.65, 5.46, 2.22], [9.62, 0.92, 9.44], [9.7, 5.29, 5.86], [11.65, 2.02, 6.85], [1.71, 2.56, 4.16]], "Si": [[5.99, 0.72, 0.87], [3.91, 8.98, 4.13], [4.2, 0.73, 8.22], [9.22, 3.23, 2.29], [7.31, 2.97, 8.26], [8.53, 10.12, 2.06], [1.69, 9.59, 0.7], [0.71, 10.75, 7.55], [8.94, 2.61, 0.07], [9.43, 0.27, 6.79], [5.51, 2.28, 6.97], [4.64, 8.44, 1.87], [1.55, 9.02, 4.33], [4.43, 3.44, 11.05], [10.66, 5.73, 8.37], [1.09, 7.23, 2.88], [10.83, 5.55, 10.67], [11.81, 5.79, 3.86], [1.69, 1.56, 1.54], [0.32, 8.0, 9.64], [2.31, 0.73, 11.67], [11.05, 1.77, 11.99], [8.9, 8.93, 8.7], [1.6, 8.81, 6.66], [0.68, 4.53, 11.03], [9.27, 11.01, 0.05], [1.86, 3.25, 5.46], [2.47, 5.86, 11.77], [1.61, 3.56, 9.06], [5.39, 11.77, 2.78], [6.91, 1.39, 9.92], [11.06, 1.01, 9.83], [12.01, 10.61, 3.97], [10.92, 7.98, 7.96], [11.95, 11.1, 9.59], [8.78, 4.48, 10.92], [0.84, 5.25, 5.67], [2.14, 0.3, 7.16], [7.9, 0.63, 11.85], [3.81, 9.08, 7.24], [7.75, 7.11, 3.81], [5.41, 8.42, 11.65], [7.38, 11.03, 3.79], [12.18, 0.45, 2.91], [12.02, 8.37, 1.32], [5.05, 5.18, 9.63], [3.22, 4.99, 8.14], [11.18, 4.47, 2.08], [6.06, 11.69, 8.95], [3.07, 1.99, 9.92], [9.24, 9.03, 11.02], [6.86, 7.76, 5.86], [5.23, 2.9, 0.92], [7.36, 7.27, 8.11], [7.56, 7.81, 11.98], [6.09, 4.98, 1.29], [3.49, 9.01, 9.5], [7.93, 10.9, 7.72], [6.32, 5.35, 3.53], [0.84, 11.2, 11.56], [6.89, 10.06, 5.81], [3.93, 3.77, 6.3], [0.86, 2.25, 7.24], [0.37, 3.22, 0.7], [11.33, 11.89, 0.71], [6.55, 1.88, 4.94], [11.15, 11.07, 6.1], [7.02, 8.37, 2.0], [5.02, 10.38, 10.53], [10.5, 9.2, 2.87], [9.36, 2.52, 7.35], [10.04, 7.3, 4.16], [8.45, 0.59, 4.75], [9.93, 1.16, 3.06], [7.71, 3.65, 4.03], [4.43, 5.41, 4.81], [3.48, 2.7, 2.41], [3.17, 0.05, 5.13], [3.65, 10.51, 1.72], [8.05, 5.73, 0.43], [7.31, 5.12, 9.14], [4.64, 10.57, 5.7], [3.01, 6.67, 1.7], [11.14, 7.72, 11.48], [4.56, 7.44, 5.77], [9.52, 3.87, 5.48], [4.57, 1.38, 3.93], [2.12, 6.61, 6.88], [4.22, 11.8, 12.11], [4.02, 7.02, 10.5]]}}, "density": {"method": "It's an input.", "g_per_cm3": 2.33}, "pressure": {"method": "The static pressure at that density, in r²SCAN+rVV10 by our DFT code.", "known_error": "It was within 1.5 GPa of VASP's in 19 films. It depends on the quench, and isn't a prediction of a deposited film's stress.", "gpa": 6.8}, "thermal_conductivity": {"method": "Calculated by the harmonic theory of Allen and Feldman, in r²SCAN+rVV10 without spin, by our plane-wave PAW DFT code. That relaxed the cell's atoms again at its volume, to 0.003 eV/Å, and found its force constants by perturbation theory, at 500 eV and the k-point (¼, ¼, ¼). They were interpolated to 4×4×4 wavevectors. The long-ranged forces of the Born charges are left out in this cell, where the filled and empty levels at that k-point, which may be a defect's, lie within 0.5 eV, and the levels there are smeared by 0.05 eV. A mode's diffusivity sums its couplings to the others by the heat flux, and we gave that sum's delta function a Gaussian's standard deviation of 1.2 meV, which is four spacings of the lower half of the modes. The modes have Bose–Einstein statistics, and the structure is frozen at every temperature. Anharmonicity, the long free paths of sound waves, any electrons' heat and a film's interfaces are left out.", "known_error": "It failed its check, and can read far too low. For 17 films of silicon nitride, silicon and carbon at room temperature, it gave a median 0.7 of the measured value, and 0.4 to 1.0 for eight in ten. It told them apart no better than one constant does. Hydrogenated silicon came out at a third of the measured value, and a bulk diamond-like carbon at under a tenth. Three carbon films read 0.8 to 1.5 at room temperature, and 0.4 to 0.9 at 100 K.", "cautions": ["Some of these results are doubtful; see the notes after them."], "at_300_k_w_per_m_k": 0.645, "along_x_y_and_z_at_300_k_w_per_m_k": [0.64, 0.628, 0.668], "by_temperature_w_per_m_k": {"100 K": 0.383, "150 K": 0.498, "200 K": 0.57, "250 K": 0.615, "300 K": 0.645, "400 K": 0.679, "500 K": 0.697, "600 K": 0.708}, "notes_on_the_results": {"cautions": ["In this cell, halving or doubling the Gaussian changes the value at 100 K by 10%."]}}, "run_times": ["r²SCAN+rVV10 relaxation, perturbation theory and Allen–Feldman sums in our DFT code (118 atoms): 1,691 s on 16 vCPUs (AMD EPYC)."]}